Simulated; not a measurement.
{"material": "amorphous Zr₂Al₂O₇", "defect": "Si in place of O", "method": "These results are calculated by density functional theory, in the hybrid HSE06 unless a key names another functional. The film is modelled by 6 periodic cells, with no surface, which were chosen from 8 for a low energy and a wide gap. First the learned potential PET-MAD-S 1.6 quenched them from the melt at about 60 K/ps, with springs to keep hot anions from pairing. r²SCAN then aged each by keeping whichever of over 100 local disturbances lowered it, and r²SCAN+rVV10 relaxed it to zero stress. Plain r²SCAN then relaxed its atoms once more. Each site is a random O atom of a cell. The film only relaxes about the defect, and isn't melted or annealed with it, so an impurity that was there during growth may be bonded otherwise. Our plane-wave PAW DFT code relaxed each charge at fixed volume and spin, first in r²SCAN (500 eV) from distorted starts and from the neighbouring charges' structures, and then in HSE06 (450 eV) from the best of those, at Γ. Spin–orbit coupling and zero-point motion are left out. Charged cells have Kumagai and Oba's correction, and vertical levels that of Gake et al., both in our own code, with the film's dielectric constants from perturbation theory in r²SCAN, at Γ in one to three of its cells.", "known_error": "In our tests, mostly on vacancies, H and main-group guests in oxides and nitrides, a site's thermodynamic level in HSE06 moved by 0.05 eV in VASP at the same structures (root mean square), by 0.2 in a cell four times as large, and by 0.2 with 60% more starts, which moved a mean of six sites by 0.1. Most hardly moved, and a few by 1 eV or more. Those starts moved HSE06's vertical levels by 0.4 eV, and formation energies in both HSE06 and r²SCAN by 0.2, apart from two sites in Si₃N₄. Where we compared them, HSE06's gaps of such cells lay from about 1.5 eV under measured ones (SiO₂ and AlN) to about 1 over (Nb₂O₅), so whether a level near an edge is in a real film's gap isn't settled.", "check_against_measurements": "In HSE06, eleven vertical levels in amorphous oxides were 0.9 eV from measured absorption, photoemission and detrapping energies (root mean square), which misses our bar of 0.6, though an absorption also has the attraction that these leave out. The error in a change was 1.2 eV, against 2.1 for predicting none. HSE06's thermodynamic levels in two silicate glasses failed against redox potentials in melts: under 80% of pairs were in order, and changes were worse than predicting none. A melt compensates each charge and these cells don't, and the errors follow the defect's charge, by about 1 eV for each unit.", "definitions": "A level is the Fermi level at which two relaxed charges are equal in energy, whatever barrier lies between them. A vertical level keeps the atoms of its first charge, and has no attraction between electron and hole. Each method's edges are its own highest filled and lowest empty levels of the same cell with nothing added. They can be tail states, and they and the film's own traps can lie on the miscoordinated atoms that a fast quench leaves. U is the level at which a charge gains an electron less that at which it loses one. It is given only at sites where every carrier is on or beside the defect, so its mean needn't be the difference of the mean levels. A carrier counts as spread if under about half of it lies in a sphere of 15 atoms' volume. So small a cell can't hold a shallow, hydrogen-like state. A state with no unpaired electron is spin-restricted. Each method has its own state of each charge, which is the lowest that it found, except that one with a spread carrier has to be 0.7 eV lower to count, and one with a carrier trapped elsewhere 0.5 eV. Charges that weren't tried can be lower, as the film itself can trap further carriers. A bond is any contact within 0.45 Å of the covalent radii's sum that no third atom bridges at over 80°. Formation energies have the Fermi level at the method's own valence edge, and exchange atoms with Si and O₂ molecules. They leave out what the glass itself gained, where undoing the defect shows a gain. An atom's spin or share is that in its Voronoi cell.", "charges_tried": ["+2", "+1", "0", "−1", "−2"], "site": "4 of 6", "place_angstrom": [10.57, 7.65, 7.48], "bonds_of_the_O_that_was_there_in_r2scan": "Al at 1.75, Zr at 2.10, Zr at 2.12 Å", "the_host_cells_atoms_by_number_of_bonds_in_r2scan": {"Al": {"4": 10, "5": 8, "6": 2}, "O": {"2": 2, "3": 54, "4": 13, "5": 1}, "Zr": {"5": 1, "6": 8, "7": 10, "8": 1}}, "structure_before_relaxing_made_from_the_r2scan_host": {"lattice_angstrom": [[10.825, 0.363, -0.146], [0.36, 10.8, 0.11], [-0.147, 0.114, 10.931]], "positions_angstrom": {"Al1": [8.62, 1.6, 8.9], "Al2": [7.58, 10.21, 0.3], "Al3": [9.9, 3.07, 6.56], "Al4": [7.28, 7.01, 9.49], "Al5": [2.55, 7.29, 1.94], "Al6": [4.23, 2.61, 1.33], "Al7": [7.4, 5.77, 1.21], "Al8": [0.47, 0.32, 7.69], "Al9": [0.63, 0.97, 4.49], "Al10": [3.41, 1.1, 4.15], "Al11": [5.43, 6.5, 3.53], "Al12": [4.3, 4.5, 7.26], "Al13": [2.96, 9.18, 3.81], "Al14": [6.0, 3.12, 3.83], "Al15": [-0.04, 1.85, 0.77], "Al16": [7.26, 8.46, 2.86], "Al17": [5.66, 9.37, 5.38], "Al18": [8.4, 4.58, 8.65], "Al19": [2.14, 2.72, 6.81], "Al20": [8.94, 8.15, 7.1], "O21": [10.21, 2.54, 4.97], "O22": [6.53, 9.32, 1.5], "O23": [3.67, 8.76, 9.24], "O24": [0.43, 10.71, 1.55], "O25": [4.21, 10.71, 0.08], "O26": [4.81, 0.51, 8.17], "O27": [4.79, 2.16, 4.75], "O28": [2.15, 1.82, 5.27], "O29": [8.53, 4.0, 7.0], "O30": [3.69, 6.69, 3.3], "O31": [4.61, 6.11, 6.29], "O32": [0.76, 6.1, 5.64], "O33": [2.18, 10.78, 3.63], "O34": [6.29, 4.76, 0.22], "O35": [-0.23, 4.74, 3.29], "O36": [3.4, 4.2, 1.33], "O37": [8.05, 9.9, 3.7], "O38": [4.32, 10.17, 4.61], "O39": [8.63, 4.89, 4.64], "O40": [10.26, 11.22, 3.91], "O41": [4.17, 5.38, 8.77], "O42": [3.5, 7.03, 0.4], "O43": [6.34, 9.62, 10.0], "O44": [1.32, 6.0, 1.52], "O45": [7.97, 8.26, 8.53], "O46": [9.11, 2.29, 1.45], "O47": [7.23, 1.41, 7.67], "O48": [8.36, 7.0, 5.92], "O49": [5.66, 8.69, 7.03], "O50": [9.15, 9.68, 1.04], "O51": [2.59, 8.17, 5.22], "O52": [3.8, 2.76, 7.63], "O53": [1.46, 5.86, 9.66], "O54": [1.82, 1.6, 0.18], "O55": [6.36, 6.85, 2.08], "O56": [3.65, 8.99, 2.11], "O57": [10.7, 8.15, 10.39], "O58": [1.82, 1.35, 8.07], "O59": [0.53, 3.49, 7.22], "O60": [8.59, 10.71, 9.57], "O61": [8.31, 6.47, 10.85], "O62": [1.35, 8.34, 2.83], "O63": [5.57, 7.18, 9.95], "O64": [4.28, 2.88, 10.47], "O65": [8.04, 4.44, 2.07], "O66": [5.87, 3.84, 6.74], "O67": [10.41, 8.63, 4.76], "O68": [6.79, 1.08, 0.3], "O69": [8.05, 3.19, 9.64], "O70": [8.78, 9.86, 6.69], "O71": [3.44, 1.49, 2.39], "O72": [2.33, 7.25, 7.62], "O73": [7.53, 2.31, 4.31], "O74": [1.0, 10.54, 6.13], "O75": [5.95, 4.93, 4.22], "O76": [0.12, 3.72, 0.63], "O77": [2.59, 4.58, 6.71], "O78": [10.08, 1.5, 10.01], "O79": [9.78, 1.59, 7.48], "O80": [2.48, 4.45, 4.0], "O81": [8.9, 7.62, 2.83], "O82": [6.11, 8.03, 4.27], "O83": [0.55, 2.24, 2.78], "O84": [1.88, 9.37, 0.04], "O85": [9.94, 5.39, 8.88], "O86": [7.17, 5.76, 8.25], "O87": [0.75, 9.53, 8.53], "O88": [5.77, 2.88, 2.13], "O89": [6.55, 10.82, 5.9], "Zr90": [4.49, 7.41, 8.03], "Zr91": [0.79, 5.48, 7.75], "Zr92": [1.76, 7.99, 9.61], "Zr93": [8.18, 0.37, 4.97], "Zr94": [7.35, 2.85, 0.66], "Zr95": [2.52, 10.81, 1.46], "Zr96": [4.41, 5.19, -0.19], "Zr97": [9.41, 3.4, 3.21], "Zr98": [10.46, 10.26, 10.58], "Zr99": [5.48, 1.82, 6.74], "Zr100": [9.79, 6.57, 4.32], "Zr101": [1.53, 4.06, 2.33], "Zr102": [7.21, 5.27, 6.0], "Zr103": [2.76, 5.99, 5.14], "Zr104": [10.26, 9.55, 2.82], "Zr105": [10.56, 6.12, 10.76], "Zr106": [4.77, 8.91, 11.19], "Zr107": [3.39, 1.39, 9.45], "Zr108": [0.95, 8.51, 6.37], "Zr109": [7.04, 10.16, 8.16], "Si110": [10.57, 7.65, 7.48]}}, "gap_in_hse06_ev": 5.17, "gap_in_r2scan_ev": 4.0, "levels": [{"charges": "+2/+1", "above_valence_edge_in_hse06_ev": 4.55, "below_conduction_edge_in_hse06_ev": 0.62, "above_valence_edge_in_r2scan_ev": 3.55}, {"charges": "+1/0", "above_valence_edge_in_hse06_ev": 3.51, "below_conduction_edge_in_hse06_ev": 1.67, "above_valence_edge_in_r2scan_ev": 3.02}, {"charges": "0/−1", "above_valence_edge_in_hse06_ev": 4.67, "below_conduction_edge_in_hse06_ev": 0.5, "above_valence_edge_in_r2scan_ev": 3.81, "notes_on_hse06": ["Here the spin changes on the atoms beside the Si, and hardly on the Si itself."]}, {"charges": "−1/−2", "above_valence_edge_in_hse06_ev": 4.42, "below_conduction_edge_in_hse06_ev": 0.75, "above_valence_edge_in_r2scan_ev": 3.62, "notes_on_hse06": ["Here the spin changes on the atoms beside the Si, and hardly on the Si itself."]}, {"charges": "+2/0", "above_valence_edge_in_hse06_ev": 4.03, "below_conduction_edge_in_hse06_ev": 1.14, "above_valence_edge_in_r2scan_ev": 3.29}, {"charges": "0/−2", "above_valence_edge_in_hse06_ev": 4.55, "below_conduction_edge_in_hse06_ev": 0.63, "above_valence_edge_in_r2scan_ev": 3.72}], "vertical_levels": [{"from_charge": "+1", "to_charge": "+2", "above_valence_edge_in_hse06_ev": 2.89, "below_conduction_edge_in_hse06_ev": 2.28}, {"from_charge": "+1", "to_charge": "0", "above_valence_edge_in_hse06_ev": 4.94, "below_conduction_edge_in_hse06_ev": 0.23}, {"from_charge": "0", "to_charge": "+1", "above_valence_edge_in_hse06_ev": 2.48, "below_conduction_edge_in_hse06_ev": 2.7}, {"from_charge": "0", "to_charge": "−1", "above_valence_edge_in_hse06_ev": 5.32, "below_conduction_edge_in_hse06_ev": -0.15, "notes_on_hse06": ["Here it lies within the conduction band."]}, {"from_charge": "−1", "to_charge": "0", "above_valence_edge_in_hse06_ev": 3.93, "below_conduction_edge_in_hse06_ev": 1.24}, {"from_charge": "−2", "to_charge": "−1", "above_valence_edge_in_hse06_ev": 2.76, "below_conduction_edge_in_hse06_ev": 2.41}], "u_by_charge_in_hse06_ev": {"+1": -1.04, "0": 1.17, "−1": -0.25}, "states_in_hse06": [{"charge": "+2", "unpaired_electrons": 0, "carriers": "on or beside the defect", "lowest_of_the_charges_tried_at_fermi_levels": "below 4.03 eV", "formation_energy_in_r2scan_ev": 1.99, "correction_included_in_hse06_ev": 0.58, "bonds_of_the_added_Si": "O at 1.69, O at 1.69, O at 1.78, Al at 2.42, Zr at 2.77 Å", "new_bonds_between_anions": ["O45–Si110 at 1.69 Å", "O57–Si110 at 1.69 Å", "O85–Si110 at 1.78 Å"], "other_minima": [{"uncorrected_energy_over_this_in_hse06_ev": 1.03, "unpaired_electrons": 2, "carriers": "some trapped elsewhere in the film"}], "unpaired_electrons_tried_in_either_method": [0, 2], "starts": {"HSE06": 3, "r²SCAN": 9}, "largest_force_ev_per_angstrom": 0.028, "relaxed_positions_of_atoms_that_moved_over_0.15_angstrom": {"Al4": [7.27, 7.35, 9.51], "Al9": [0.61, 0.83, 4.7], "Al18": [8.32, 4.83, 8.66], "Al20": [9.06, 8.48, 6.3], "O25": [4.21, 10.55, 0.05], "O26": [4.94, 0.47, 8.24], "O29": [8.61, 4.19, 7.05], "O32": [0.71, 6.21, 5.9], "O35": [-0.29, 4.82, 3.13], "O43": [6.67, 9.18, 9.9], "O44": [1.25, 6.13, 1.46], "O45": [8.4, 8.18, 8.35], "O48": [8.25, 7.07, 5.7], "O54": [1.87, 1.46, 0.09], "O57": [10.46, 8.13, 9.96], "O67": [10.24, 8.62, 4.89], "O68": [6.9, 1.04, 0.08], "O69": [8.13, 3.37, 9.62], "O70": [8.65, 10.12, 6.56], "O72": [2.56, 7.15, 7.61], "O76": [0.11, 3.75, 0.44], "O80": [2.28, 4.61, 4.03], "O83": [0.54, 2.39, 2.57], "O84": [1.76, 9.06, 0.23], "O85": [9.87, 5.95, 8.69], "O86": [7.06, 5.99, 8.19], "Zr90": [4.65, 7.32, 8.04], "Zr91": [1.15, 5.41, 7.83], "Zr92": [1.9, 7.91, 9.62], "Zr93": [8.08, 0.52, 4.79], "Zr108": [0.95, 8.35, 6.64], "Si110": [10.02, 7.7, 8.38]}}, {"charge": "+1", "unpaired_electrons": 1, "carriers": "on or beside the defect", "formation_energy_in_r2scan_ev": 5.54, "correction_included_in_hse06_ev": 0.19, "bonds_of_the_added_Si": "O at 1.69, O at 1.71, Al at 2.35, Zr at 2.62, Zr at 2.76 Å", "new_bonds_between_anions": ["O45–Si110 at 1.71 Å", "O57–Si110 at 1.69 Å"], "atoms_with_most_spin": [{"atom": "Si110", "spin": 0.31}, {"atom": "Zr91", "spin": 0.19, "from_the_added_atom_angstrom": 2.8, "bonds": "O at 2.05, O at 2.06, O at 2.17, O at 2.19, O at 2.26, O at 2.46, Si at 2.76 Å"}], "other_minima": [{"uncorrected_energy_over_this_in_hse06_ev": -0.15, "unpaired_electrons": 1, "carriers": "some trapped elsewhere in the film"}, {"uncorrected_energy_over_this_in_hse06_ev": 0.58, "unpaired_electrons": 3, "carriers": "some trapped elsewhere in the film"}], "unpaired_electrons_tried_in_either_method": [1, 3], "starts": {"HSE06": 3, "r²SCAN": 18}, "largest_force_ev_per_angstrom": 0.024, "relaxed_positions_of_atoms_that_moved_over_0.15_angstrom": {"Al2": [7.73, 10.13, 0.2], "Al4": [7.33, 7.33, 9.47], "Al9": [0.6, 0.85, 4.63], "Al15": [-0.14, 1.82, 0.94], "Al18": [8.33, 4.71, 8.69], "Al20": [9.08, 8.53, 6.29], "O21": [10.07, 2.43, 4.99], "O25": [4.28, 10.53, 0.04], "O26": [4.95, 0.46, 8.22], "O32": [0.73, 6.24, 5.85], "O43": [6.72, 9.17, 9.88], "O45": [8.46, 8.18, 8.3], "O46": [9.02, 2.24, 1.57], "O48": [8.26, 7.1, 5.71], "O49": [5.81, 8.7, 7.04], "O50": [9.3, 9.64, 0.97], "O54": [2.01, 1.42, 0.03], "O57": [10.47, 8.14, 9.94], "O67": [10.26, 8.63, 4.89], "O68": [6.92, 1.01, 0.12], "O70": [8.64, 10.17, 6.53], "O72": [2.55, 7.2, 7.62], "O73": [7.47, 2.43, 4.22], "O78": [10.01, 1.56, 10.15], "O79": [9.83, 1.68, 7.61], "O80": [2.34, 4.58, 4.04], "O84": [1.78, 9.01, 0.29], "O86": [7.15, 5.96, 8.2], "O87": [0.9, 9.66, 8.72], "Zr90": [4.63, 7.34, 8.04], "Zr91": [0.9, 5.39, 7.84], "Zr92": [1.9, 7.9, 9.62], "Zr93": [8.12, 0.56, 4.75], "Zr98": [10.58, 10.35, 10.56], "Zr106": [4.86, 8.76, 11.19], "Zr108": [1.01, 8.42, 6.62], "Zr109": [7.15, 10.23, 8.06], "Si110": [10.15, 7.94, 8.29]}}, {"charge": "0", "unpaired_electrons": 0, "carriers": "on or beside the defect", "lowest_of_the_charges_tried_at_fermi_levels": "above 4.03 eV and below 4.55 eV", "formation_energy_in_r2scan_ev": 8.56, "bonds_of_the_added_Si": "O at 1.70, O at 1.78, Al at 2.31, Zr at 2.46, Zr at 2.91 Å", "new_bonds_between_anions": ["O45–Si110 at 1.78 Å", "O57–Si110 at 1.70 Å"], "unpaired_electrons_tried_in_either_method": [0, 2], "starts": {"HSE06": 2, "r²SCAN": 19}, "largest_force_ev_per_angstrom": 0.024, "relaxed_positions_of_atoms_that_moved_over_0.15_angstrom": {"Al2": [7.75, 10.12, 0.24], "Al4": [7.36, 7.33, 9.42], "Al5": [2.4, 7.52, 1.78], "Al6": [3.99, 2.5, 1.18], "Al8": [0.55, 0.36, 7.85], "Al9": [0.59, 0.69, 4.78], "Al14": [5.83, 3.16, 3.77], "Al15": [-0.28, 1.9, 1.01], "Al20": [9.02, 8.45, 6.34], "O21": [9.98, 2.29, 5.02], "O24": [0.7, 10.95, 1.46], "O25": [4.27, 10.45, 0.0], "O26": [5.0, 0.44, 8.22], "O36": [3.26, 4.13, 1.2], "O40": [10.32, 11.03, 3.96], "O42": [3.67, 6.96, 0.51], "O43": [6.77, 9.17, 9.91], "O44": [1.21, 6.11, 1.44], "O45": [8.46, 8.22, 8.26], "O46": [8.9, 2.21, 1.63], "O48": [8.2, 7.04, 5.72], "O49": [5.83, 8.68, 7.05], "O50": [9.31, 9.68, 1.07], "O54": [2.48, 1.65, 0.2], "O57": [10.44, 8.22, 9.96], "O60": [8.74, 10.69, 9.52], "O62": [1.28, 8.26, 3.06], "O64": [4.54, 2.84, 10.43], "O67": [10.17, 8.52, 4.9], "O68": [6.91, 0.99, 0.11], "O70": [8.62, 10.12, 6.5], "O72": [2.5, 7.11, 7.61], "O73": [7.39, 2.39, 4.2], "O74": [1.01, 10.38, 6.37], "O78": [9.96, 1.65, 10.22], "O79": [9.88, 1.67, 7.68], "O83": [0.42, 2.42, 2.68], "O84": [1.74, 8.79, 0.52], "O86": [7.18, 5.94, 8.19], "O87": [1.15, 10.06, 9.27], "O88": [5.59, 2.84, 2.06], "Zr91": [0.92, 5.41, 7.81], "Zr93": [8.12, 0.55, 4.75], "Zr94": [7.17, 2.81, 0.66], "Zr95": [2.71, 10.78, 1.51], "Zr98": [10.61, 10.42, 10.64], "Zr104": [10.21, 9.36, 2.91], "Zr106": [4.89, 8.72, 11.16], "Zr107": [3.54, 1.35, 9.44], "Zr108": [0.96, 8.2, 6.54], "Zr109": [7.21, 10.21, 8.08], "Si110": [10.25, 8.19, 8.27]}}, {"charge": "−1", "unpaired_electrons": 1, "carriers": "on or beside the defect", "formation_energy_in_r2scan_ev": 12.37, "correction_included_in_hse06_ev": 0.0, "bonds_of_the_added_Si": "O at 1.70, O at 1.80, Al at 2.29, Zr at 2.46, Zr at 2.90 Å", "new_bonds_between_anions": ["O45–Si110 at 1.80 Å", "O57–Si110 at 1.70 Å"], "atoms_with_most_spin": [{"atom": "Zr91", "spin": 0.39, "from_the_added_atom_angstrom": 2.9, "bonds": "O at 2.10, O at 2.13, O at 2.19, O at 2.23, O at 2.33, O at 2.36, Si at 2.90 Å"}, {"atom": "Zr92", "spin": 0.11, "from_the_added_atom_angstrom": 2.7, "bonds": "O at 2.05, O at 2.14, O at 2.14, O at 2.20, O at 2.22, O at 2.30, O at 2.75 Å"}], "unpaired_electrons_tried_in_either_method": [1], "starts": {"HSE06": 1, "r²SCAN": 20}, "largest_force_ev_per_angstrom": 0.039, "relaxed_positions_of_atoms_that_moved_over_0.15_angstrom": {"Al2": [7.75, 10.12, 0.25], "Al4": [7.35, 7.34, 9.42], "Al5": [2.4, 7.53, 1.77], "Al6": [3.97, 2.51, 1.17], "Al8": [0.54, 0.37, 7.84], "Al9": [0.57, 0.7, 4.76], "Al14": [5.81, 3.18, 3.77], "Al15": [-0.3, 1.92, 1.02], "Al20": [9.0, 8.46, 6.34], "O21": [9.94, 2.27, 5.02], "O24": [0.7, 10.98, 1.45], "O25": [4.27, 10.46, 0.0], "O26": [4.99, 0.44, 8.22], "O36": [3.24, 4.14, 1.18], "O40": [10.32, 11.02, 3.94], "O42": [3.68, 6.96, 0.52], "O43": [6.76, 9.18, 9.9], "O44": [1.2, 6.11, 1.47], "O45": [8.44, 8.24, 8.25], "O46": [8.89, 2.22, 1.65], "O48": [8.12, 7.08, 5.69], "O50": [9.31, 9.68, 1.08], "O51": [2.75, 8.12, 5.31], "O54": [2.47, 1.66, 0.18], "O57": [10.43, 8.25, 9.94], "O59": [0.51, 3.48, 7.03], "O62": [1.29, 8.28, 3.08], "O64": [4.54, 2.84, 10.43], "O67": [10.16, 8.53, 4.92], "O68": [6.9, 0.99, 0.14], "O69": [7.95, 3.31, 9.69], "O70": [8.6, 10.13, 6.48], "O72": [2.51, 7.09, 7.63], "O73": [7.37, 2.39, 4.19], "O74": [1.0, 10.4, 6.36], "O78": [9.93, 1.66, 10.24], "O79": [9.87, 1.68, 7.69], "O83": [0.4, 2.42, 2.7], "O84": [1.73, 8.8, 0.52], "O86": [7.18, 5.95, 8.19], "O87": [1.13, 10.09, 9.28], "O88": [5.57, 2.86, 2.06], "Zr93": [8.12, 0.56, 4.74], "Zr94": [7.15, 2.82, 0.67], "Zr95": [2.7, 10.79, 1.49], "Zr98": [10.6, 10.43, 10.65], "Zr100": [9.8, 6.47, 4.45], "Zr104": [10.2, 9.33, 2.92], "Zr106": [4.88, 8.73, 11.16], "Zr108": [0.98, 8.22, 6.54], "Zr109": [7.2, 10.21, 8.07], "Si110": [10.24, 8.22, 8.25]}}, {"charge": "−2", "unpaired_electrons": 0, "lowest_of_the_charges_tried_at_fermi_levels": "above 4.55 eV", "formation_energy_in_r2scan_ev": 15.99, "correction_included_in_hse06_ev": 0.19, "bonds_of_the_added_Si": "Al at 2.38, Zr at 2.60, Zr at 2.79, Zr at 2.86, Zr at 2.86, Zr at 2.94 Å", "unpaired_electrons_tried_in_either_method": [0], "starts": {"HSE06": 1, "r²SCAN": 13}, "largest_force_ev_per_angstrom": 0.038, "relaxed_positions_of_atoms_that_moved_over_0.15_angstrom": {"Al5": [2.14, 7.4, 1.72], "Al8": [0.63, 0.34, 7.56], "Al13": [2.87, 9.04, 3.76], "Al15": [-0.23, 2.07, 0.68], "Al18": [8.55, 4.55, 8.72], "Al20": [8.9, 8.36, 6.76], "O21": [9.92, 2.33, 5.03], "O23": [3.85, 8.84, 9.29], "O24": [0.44, 10.24, 1.66], "O30": [3.77, 6.86, 3.49], "O32": [0.79, 6.25, 5.89], "O34": [6.14, 4.72, 0.28], "O35": [-0.17, 4.73, 3.45], "O38": [4.29, 10.12, 4.4], "O41": [4.35, 5.32, 8.78], "O44": [1.39, 5.78, 1.62], "O45": [7.64, 8.27, 8.16], "O49": [5.43, 8.81, 6.93], "O50": [9.05, 9.51, 1.02], "O53": [1.74, 5.55, 9.83], "O54": [1.52, 1.82, 0.5], "O56": [3.27, 8.94, 1.94], "O57": [11.52, 8.22, 11.19], "O59": [0.56, 3.53, 7.0], "O62": [1.2, 8.06, 3.16], "O64": [4.16, 2.74, 10.41], "O67": [10.15, 8.61, 5.11], "O70": [8.62, 10.08, 6.64], "O72": [2.54, 7.12, 7.75], "O74": [0.81, 10.56, 6.01], "O76": [-0.08, 3.85, 0.83], "O78": [9.91, 1.42, 10.21], "O79": [9.92, 1.59, 7.67], "O83": [0.46, 2.24, 3.03], "O84": [1.76, 9.94, -0.45], "O85": [10.2, 5.04, 8.99], "O86": [7.32, 5.71, 8.25], "O87": [1.65, 9.59, 8.04], "Zr91": [0.98, 5.41, 7.94], "Zr92": [1.92, 8.21, 9.61], "Zr95": [2.38, 10.88, 1.42], "Zr96": [4.24, 5.19, -0.2], "Zr101": [1.57, 3.93, 2.42], "Zr105": [10.77, 6.17, 10.75], "Zr107": [3.46, 1.24, 9.32], "Si110": [10.35, 8.01, 8.61]}}]}